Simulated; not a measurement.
{"formula": "SrCoNiP2", "space_group": "I-4m2", "property": "magnetic moments under pressure", "method": {"name": "r²SCAN, from cells of slightly less and more volume with the shape and atoms relaxed, at 0 K", "program": "dft", "known_error": "In our tests of r²SCAN on three strongly magnetic metals, the net moment's fall with pressure was within 12% of the measured one in two of them, but three times too small in YFe₂, and in 29 crystals whose d ln m/d ln V was 1 or more, another meta-GGA found no magnetic order in half, and typically differed by a factor of two in the rest."}, "notes": ["The remaining notes are on the crystal's structure and ground state.", "r²SCAN puts the magnetic metals Cr, Fe and Co too low in energy beside many of their compounds, so one that has been made can seem unstable, most of all where that element is among its competing phases.", "r²SCAN can give a metal moments that are too large, or that the real one lacks, and can choose the wrong order."], "caution": "The crystal's structure or ground state is in some doubt; see the notes after the results.", "values": {"log_moment_slope_with_log_volume": 0.75, "hydrostatic_bulk_modulus_GPa": 85.4}, "structure": {"cell": {"a": 3.803, "c": 11.517}, "sites": [["Sr", "2a", 0, 0, 0], ["Co", "2c", 0, 0.5, 0.25], ["Ni", "2d", 0, 0.5, 0.75], ["P", "4e", 0, 0, 0.3507]], "relaxed_in": "r²SCAN", "starting_structure": "a calculated one from the Alexandria database"}, "ground_state": {"method": "r²SCAN", "program": "dft", "energy_above_hull_meV_per_atom": 6, "magnetic_order": "antiferromagnetic", "kind_of_order_is_decided_in_this_method": false}, "notes_on_the_results": {"notes": ["With 2% less and more volume (steps of 0.02 in ln V), and the shape and atoms relaxed, in the same magnetic order, the pressure changes by +1.78 and −1.64 GPa, which is a bulk modulus of 85.4 GPa. Each 1% of volume changes a by 0.23% and c by 0.53%.", "The integral of the spin density's size, which is 0.34 μB per atom, changes by −1.47% when squeezed and by +1.52% when stretched, so d ln m/d ln V is 0.75.", "The remaining notes are on the crystal's structure and ground state.", "The magnetic order is undecided, since the lowest states are too close to rank with confidence."]}, "run_times": {"this_property": ["r²SCAN relaxation in a fixed cell, 5 runs (10 atoms, 486 k-points, spin-polarised, 2 steps): 17 to 26 s each on 16 vCPUs (AMD EPYC), summing to 96 s."]}}